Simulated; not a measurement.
{"formula": "Sr4Zr4O11", "space_group": "Pm", "property": "effective masses", "method": {"name": "r²SCAN without spin–orbit coupling or phonons, as the bare bands' conductivity masses, averaged over each edge's carriers at 300 K", "program": "The DFT code and BoltzTraP2 26.3.1"}, "notes": ["A carrier's mass is the harmonic mean over directions.", "The distance to the next band is the least at one k-point, among the states within 0.1 eV of the edge.", "Coordinates of k are in the reciprocal axes of the conventional cell."], "caution": "Some of these results are doubtful; see the notes after them.", "structure": {"cell": {"a": 5.8, "b": 8.219, "c": 5.841, "beta": 90.09}, "sites": [["Sr", "1a", 0, 0, 0], ["Sr", "1a", 0.4911, 0, 0.5046], ["Sr", "1b", 0.4974, 0.5, 0.4575], ["Sr", "1b", 0.9775, 0.5, 0.942], ["Zr", "2c", 0.4949, 0.2492, 0.9752], ["Zr", "2c", 0.9938, 0.2507, 0.4728], ["O", "1a", 0.5713, 0, 0.9492], ["O", "1a", 0.9277, 0, 0.4508], ["O", "1b", 0.0622, 0.5, 0.492], ["O", "2c", 0.2116, 0.2134, 0.7583], ["O", "2c", 0.2835, 0.2164, 0.2567], ["O", "2c", 0.7112, 0.2834, 0.6877], ["O", "2c", 0.7797, 0.2866, 0.1867]], "relaxed_in": "r²SCAN", "starting_structure": "a calculated one from the Open Quantum Materials Database"}, "values": {"electron_mass_mₑ": 1.1, "electron_masses_by_direction_mₑ": {"at 44° from c": 0.75, "at 44° from the normal to the bc plane": 1.1, "along b": 1.8}, "electron_density_of_states_mass_mₑ": 1.2, "effective_density_of_conduction_states_at_300_K_per_cm3": 3.3e+19, "conduction_bottom_at": "Γ", "distance_to_the_next_conduction_band_eV": 0.05, "hole_mass_mₑ": 0.38, "hole_masses_by_direction_mₑ": {"at 37° from the normal to the bc plane": 0.3, "along b": 0.39, "at 37° from c": 0.48}, "hole_density_of_states_mass_mₑ": 0.35, "effective_density_of_valence_states_at_300_K_per_cm3": 5.1e+18, "valence_top_at": "zone-boundary point k = (0.5, 0.5, −0.5)", "distance_to_the_next_valence_band_eV": "over 3"}, "ground_state": {"method": "r²SCAN", "program": "dft", "energy_above_hull_meV_per_atom": 57, "magnetic_order": "none"}, "notes_on_the_results": {"notes": ["Holes, whose edge lies at the zone-boundary point k = (0.5, 0.5, −0.5): 0.30 mₑ at 37° from the normal to the bc plane, 0.39 along b and 0.48 at 37° from c, with a harmonic mean of 0.38. Their density-of-states mass, with all bands and valleys, is 0.35 mₑ. At the edge's own wavevector, the next band lies 4.40 eV lower. Among the states within 0.1 eV of the edge, that vertical distance falls to about 4.27 eV.", "The gap of these bands, 0.21 eV, is well under HSE06's with spin–orbit coupling, 0.73, so their edges may be other states than the real ones, or have other shapes.", "The remaining notes are on the crystal's structure and ground state.", "In r²SCAN, a gap as narrow as this crystal's is often half the real one, or less."], "on_the_method": {"known_error": "These bands' gap is far from HSE06's, which our tests don't cover, and a light band's mass can then be off by a factor of two or more."}}, "run_times": {"this_property": ["r²SCAN single point with band energies, 6 runs (19 atoms, 90 k-points): from 19 s (bands at 65 k-points) to 36 s (bands at 285 k-points) on 16 vCPUs (AMD EPYC), summing to 2.7 min.", "BoltzTraP2, band interpolation and Boltzmann transport (19 atoms, 5 bands, 639 irreducible k-points): 24 s on 4 vCPUs (AMD EPYC).", "Together these used 45 vCPU-minutes."]}}